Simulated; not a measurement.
{"formula": "U2Pt2Sn", "space_group": "P4_2/mnm", "property": "electric field gradients and quadrupole couplings", "method": {"name": "r²SCAN", "program": "dft", "known_error": "These runs use the DFT code's usual PAW data, as the ground state did."}, "notes": ["The gradients are for atoms at rest. Vzz is the tensor's principal value of largest size. A site's number counts its element's sites in the structure's order.", "Spin–orbit coupling is left out, which can move the gradients at and beside U, Pt and Sn. In our tests it moved some heavy elements' by next to nothing, and Bi's in Bi₂Se₃ by over half.", "We haven't compared a gradient at Pt with measurement, so the known error doesn't cover it.", "The gradients are those of the magnetic state, whose order, uneven filling of the orbitals or slight distortion can give a site a gradient or an asymmetry that the structure's symmetry forbids. Where it makes a site's atoms differ, the largest is given.", "The remaining notes are on the crystal's structure and ground state.", "A partly filled 5f shell has several states in r²SCAN, and a calculation can end in one that is up to 0.1 eV per atom above the lowest, with another gap and another ranking of the magnetic orders. In our tests, r²SCAN's volumes for metals with moments on uranium ran from 4% too small to 7% too large.", "DFT can miss strong correlation in the 5f bands of uranium, so the real states at the Fermi level may be quite different.", "r²SCAN can give a metal moments that are too large, or that the real one lacks, and can choose the wrong order."], "caution": "Some of these results are doubtful; see the notes after them.", "values": {"sites": {"U1": {"Vzz_1e21_V_per_m2": null}, "U2": {"Vzz_1e21_V_per_m2": null}, "Pt": {"Vzz_1e21_V_per_m2": 28.9, "asymmetry": 0.0, "Vzz_axis": "along c"}, "Sn": {"Vzz_1e21_V_per_m2": 2.35, "asymmetry": 0.0}}}, "structure": {"cell": {"a": 7.802, "c": 7.412}, "sites": [["U", "4f", 0.1676, 0.1676, 0], ["U", "4g", 0.3202, 0.6798, 0], ["Pt", "8j", 0.3712, 0.3712, 0.2376], ["Sn", "4d", 0, 0.5, 0.25]], "relaxed_in": "r²SCAN", "starting_structure": "a calculated one from the Materials Project"}, "ground_state": {"method": "r²SCAN", "program": "dft", "energy_above_hull_meV_per_atom": 0, "magnetic_order": "ferrimagnetic", "kind_of_order_is_decided_in_this_method": false}, "notes_on_the_results": {"notes": ["In 10²¹ V/m², Vzz comes out as −8.03 (asymmetry 0.87) at U1 and −10.2 (asymmetry 0.80) at U2. That isn't given as a value, since the f shell may be partly filled, and this calculation can't be relied on for which of its orbitals are filled.", "By Löwdin's projections in the DFT code, Pt's d orbitals hold 8.83 electrons, and dxy + dx²−y² − (dxz + dyz)/2 − dz² is 0.00, with z along the axis of Vzz. These counts move charge from anions to cations, so they compare only between sites with like neighbours, and to about 0.03 electron. A positive imbalance makes Vzz more positive, but uneven p orbitals, which aren't counted, often outweigh it.", "The gradient at Pt is what is left of large parts that cancel.", "At Sn, a coarser mesh of k-points may change the gradient by up to a quarter, or by 0.04 × 10²¹ V/m² where it is small.", "Where the asymmetry is near 1, Vzz's sign and axis say little.", "The remaining notes are on the crystal's structure and ground state.", "The ground state's moments on uranium are the spins alone, without the orbital moments that spin–orbit coupling brings. The real moments on uranium, and their order, may be quite different, and in many such metals they vanish.", "The magnetic order is undecided, since the lowest states are too close to rank with confidence. Its opposed U moments are equal, as in an antiferromagnet, and it counts as ferrimagnetic only because no symmetry relates their sites.", "Spin–orbit coupling takes the ground state's density of states at the Fermi level from 0.77 to 0.93 per eV per atom. So large a change may come from a sharp peak, and is then unreliable."]}, "run_times": {"this_property": ["r²SCAN single point with electric field gradients, 3 runs (20 atoms, 384 k-points, spin-polarised): 3.4 to 5.8 min each on 16 vCPUs (Intel Xeon), summing to 14 min.", "r²SCAN search for the lowest filling of the orbitals with electric field gradients (20 atoms, 384 k-points, spin-polarised): 8.3 min on 16 vCPUs (Intel Xeon).", "r²SCAN single point with electric field gradients on a coarser k-mesh as a check, 3 runs (20 atoms, 200 k-points, spin-polarised): 4.5 to 8.2 min each on 4 vCPUs (Intel Xeon), summing to 18 min.", "r²SCAN search for the lowest filling of the orbitals with electric field gradients on a coarser k-mesh as a check (20 atoms, 200 k-points, spin-polarised): 21 min on 4 vCPUs (Intel Xeon).", "r²SCAN single point (20 atoms, 200 k-points, spin-polarised): 2.9 min on 16 vCPUs (AMD EPYC).", "Together these used 9.3 vCPU-hours."]}}